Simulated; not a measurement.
{"formula": "V5Ru2", "space_group": "C2/m", "property": "optical response and colour of a metal", "method": {"name": "r²SCAN", "program": "dft", "known_error": "In our tests on 21 metals, its reflectance near 633 nm missed the measured one by 4 percentage points in the median, but by 19 to 28 in copper, TiN and AuAl₂, and in an earlier test by 38 in VN."}, "notes": ["The spectrum is that of independent particles, without local fields or spin–orbit coupling. The free electrons' damping isn't calculated, but taken as 0.1 eV. The transitions between bands are smeared by 0.1 eV, and their lifetimes, which would smooth peaks and dips, are left out.", "A reflectance is a flat surface's at normal incidence, and the colour is that of its mirror reflection in daylight. They and ε are means over polarisations. The film is free-standing and has that mean ε, and the sunlight is AM1.5G. The sphere is far smaller than the wavelength, and a value for a range is a mean over photon energy. The dip is the lowest clear local minimum from 390 to 750 nm, and its place is only rough.", "The lowest plasmon is taken as the first energy at which ε₁ rises through zero with an ε₂ under 2, or under 5 if that zero is sharp. The strongest peak of energy loss can lie far higher. Over 8 eV ε₁ often grazes zero, so the plasmon can be many eV wide, and another zero could have counted. Its energy hasn't been tested against measurement."], "structure": {"cell": {"a": 9.469, "b": 2.963, "c": 6.638, "beta": 98.16}, "sites": [["V", "2a", 0, 0, 0], ["V", "4i", 0.1446, 0, 0.4261], ["V", "4i", 0.2852, 0, 0.8582], ["Ru", "4i", 0.4288, 0, 0.286]], "relaxed_in": "r²SCAN", "starting_structure": "a guess, made by putting other elements into another crystal's structure, and relaxing or resizing it with learned potentials"}, "values": {"unscreened_plasma_energy_of_free_electrons_eV": 5.12, "least_unscreened_plasma_energy_over_polarisations_eV": 4.92, "polarisation_of_plasmon_and_onset": "none, as they are those of the mean ε", "lowest_plasmon_eV": 10.57, "interband_onset_eV": null, "reflectance_percent": {"450 nm": 61, "550 nm": 59, "633 nm": 60, "650 nm": 60}, "permittivity_at_633_nm": {"ε1": 5.6, "ε2": 34}, "dip_in_reflectance": {"wavelength_nm": 520, "reflectance_percent": 59}, "interband_ε2": {"0.5 eV": 73, "0.75 eV": 53, "1 eV": 44, "1.25 eV": 40, "1.5 eV": 37, "2 eV": 34, "3 eV": 31, "5 eV": 11}, "colour_CIELAB": {"L*": 82, "a*": 1, "b*": -1, "C*": 1}, "sunlight_absorbed_by_an_opaque_piece_percent": 36, "daylight_through_a_10_nm_film_percent": 12, "width_of_hyperbolic_range_eV": 0.0, "absorption_of_a_small_sphere_in_water_um2_per_um3": {"400 to 700 nm": 7.8, "700 to 1350 nm": 3.6}, "mean_interband_ε2_from_800_to_2500_nm": 47}, "ground_state": {"method": "r²SCAN", "program": "dft", "energy_above_hull_meV_per_atom": 0, "magnetic_order": "none"}, "notes_on_the_results": {"notes": ["The free electrons' plasma energy is 5.12 eV (5.3 along b, 5.1 at 24° from a and 4.9 at 15° from c). The mean ε₁ first rises through zero at 1.20 eV, but with an ε₂ of 42 that is too damped to count as a plasmon. The lowest zero that is sharp, or has little loss, is the plasmon at 10.57 eV.", "The mean ε₂ of the transitions between bands is already over 1 at 0.3 eV, the lowest energy that is looked at, so no onset is given. A clear window, in which it stays under 1 just above the plasmon, is looked for only where the plasmon lies under 5 eV.", "The absorption of a small sphere of it in water has no strong, clear peak between 0.5 and 5 eV, but rises to 38 μm² per μm³ by 5 eV. The sphere's plasmon needs ε₁ near −3.5 and a small ε₂.", "From 2.62 eV to 3.17 eV, ε₁ is negative for one polarisation and positive for another, and that is the widest of several such stretches. But to count as hyperbolic it has to be larger in size than ε₂ in both, and no such range is 0.05 eV wide. Within that stretch it comes nearest at 2.90 eV, where ε is −4.0 + 31i along b and 4.0 + 30i at 4° from a."]}, "run_times": {"this_property": ["r²SCAN single point with independent-particle optics (7 atoms, 750 k-points, 65 empty bands): 31 min on 4 vCPUs (AMD EPYC)."]}}